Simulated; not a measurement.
{"formula": "Sr4Hf3O10", "space_group": "Cmce", "property": "electric field gradients and quadrupole couplings", "method": {"name": "r²SCAN", "program": "dft", "known_error": "In our tests on 74 crystals, 83 quadrupole couplings of various elements lay typically 10% from the measured ones, and within 25% four times in five, though small ones can be far off."}, "notes": ["The gradients are for atoms at rest. Vzz is the tensor's principal value of largest size. A coupling is the size of eQVzz/h, for the isotope's tabulated quadrupole moment Q (Stone, IAEA, INDC(NDS)-0833, 2021). A site's number counts its element's sites in the structure's order.", "Spin–orbit coupling is left out, which can move the gradients at and beside Hf. In our tests it moved some heavy elements' by next to nothing, and Bi's in Bi₂Se₃ by over half.", "The remaining notes are on the crystal's structure and ground state.", "The gap in r²SCAN is typically 20 to 30% too narrow, by our tests."], "caution": "The crystal's structure or ground state is in some doubt; see the notes after the results.", "structure": {"cell": {"a": 29.566, "b": 5.734, "c": 5.734}, "sites": [["Sr", "8d", 0.2943, 0, 0], ["Sr", "8d", 0.4303, 0, 0], ["Hf", "4a", 0, 0, 0], ["Hf", "8d", 0.141, 0, 0], ["O", "8d", 0.0702, 0, 0], ["O", "8d", 0.2114, 0, 0], ["O", "8f", 0, 0.195, 0.305], ["O", "16g", 0.1399, 0.2, 0.7]], "relaxed_in": "r²SCAN", "starting_structure": "a calculated one from the Alexandria database"}, "values": {"sites": {"Sr1": {"Vzz_1e21_V_per_m2": -10.5, "asymmetry": 0.66, "isotope": "87Sr", "quadrupole_coupling_size_MHz": 77.1, "highest_NQR_line_MHz": 12.4}, "Sr2": {"Vzz_1e21_V_per_m2": -5.92, "asymmetry": 0.1, "isotope": "87Sr", "quadrupole_coupling_size_MHz": 43.6, "highest_NQR_line_MHz": 7.27}, "Hf1": {"Vzz_1e21_V_per_m2": -0.24, "asymmetry": 0.03, "isotope": "177Hf", "quadrupole_coupling_size_MHz": 19.5, "highest_NQR_line_MHz": 4.18}, "Hf2": {"Vzz_1e21_V_per_m2": 1.1, "asymmetry": 0.04, "isotope": "177Hf", "quadrupole_coupling_size_MHz": 89.9, "highest_NQR_line_MHz": 19.3}, "O1": {"Vzz_1e21_V_per_m2": -1.01, "asymmetry": 0.0, "Vzz_axis": "along a (towards a neighbouring Hf)", "isotope": "17O", "quadrupole_coupling_size_MHz": 0.623, "highest_NQR_line_MHz": 0.187}, "O2": {"Vzz_1e21_V_per_m2": -2.74, "asymmetry": 0.05, "Vzz_axis": "along a (towards a neighbouring Hf)", "isotope": "17O", "quadrupole_coupling_size_MHz": 1.69, "highest_NQR_line_MHz": 0.508}, "O3": {"Vzz_1e21_V_per_m2": 0.61, "asymmetry": 0.02, "Vzz_axis": "along a", "isotope": "17O", "quadrupole_coupling_size_MHz": 0.378, "highest_NQR_line_MHz": 0.114}, "O4": {"Vzz_1e21_V_per_m2": 0.58, "asymmetry": 0.47, "Vzz_axis": "at 84° to its shortest bond (to Hf)", "isotope": "17O", "quadrupole_coupling_size_MHz": 0.359, "highest_NQR_line_MHz": 0.103}}}, "ground_state": {"method": "r²SCAN", "program": "dft", "energy_above_hull_meV_per_atom": 10, "magnetic_order": "none"}, "notes_on_the_results": {"notes": ["By Löwdin's projections, O1's p orbital along the axis of Vzz holds 1.67 electrons, and the two across it 1.67 each on average; O2's p orbital along the axis of Vzz holds 1.69 electrons, and the two across it 1.66 each on average; O3's p orbital along the axis of Vzz holds 1.67 electrons, and the two across it 1.67 each on average. These counts move charge from anions to cations, so they compare only between sites with like neighbours, and to about 0.03 electron. In our tests an imbalance of under 0.2 electron followed the gradient poorly.", "The remaining notes are on the crystal's structure and ground state.", "Learned potentials relaxed some other structures of this formula and put them higher, and DFT didn't calculate them, so one may still be lower."]}, "run_times": {"this_property": ["r²SCAN single point with electric field gradients (34 atoms, 80 k-points): 18 s on 16 vCPUs (AMD EPYC).", "r²SCAN single point (34 atoms, 80 k-points): 22 s on 16 vCPUs (AMD EPYC).", "Together these used 11 vCPU-minutes."]}}